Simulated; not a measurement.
{"step": "COH* → CO* + H*", "face": "CoSi₂(111)", "about": "Part of a network of reactions for the thermal atomic layer deposition of CoSi2 on itself. The slab was cut from the crystal at rev-vdW-DF2's lattice (a = 5.349 Å), and is 10.7 Å thick, with its lowest 50% of atoms held and Si outermost. In rev-vdW-DF2 it had the lowest surface energy of 18 endings of 9 low-index faces that aren't polar, each in its smallest cell, at chemical potentials midway between those of the film's equilibria with its two neighbouring solids. In rev-vdW-DF2's tests of this slab with Cl, CO and an adatom, a finer k-mesh than the energies' moved an energy of adsorption by up to 0.02 eV (1.6%), a wider cell (where the site was the same) by 0.01 eV (1.2%), and more held layers by 0.09 eV (7.5%), where the percentages are of those energies' mean size.", "method": "Plane-wave PAW DFT in our DFT code. rev-vdW-DF2 made the structures and vibrations, from starts that learned potentials proposed, and r²SCAN+rVV10, optB88-vdW and RPBE are single points on those structures. optB88-vdW is close kin to rev-vdW-DF2, so their agreement shows little, and RPBE has no dispersion, so it binds large fragments too weakly. A star marks what is adsorbed. Each fragment is alone in its cell on a clean face, where a film that grows is crowded and rough. Energies are electronic, with no zero-point energy unless they say so. The slab is Co36Si72, with its lowest 54 atoms held, in a cell of 1.12 nm² by 27.5 Å, with a dipole correction. Its k-mesh is 2×2 shifted for structures and 3×3 shifted for energies, which are extrapolated from a Gaussian smearing of 0.2 eV. Each energy had a search for lower electronic states. rev-vdW-DF2's also tested for a magnet, and the other methods have spin only where it found one. Wavenumbers are with the slab held still, so by the reduced mass the stretch of a bond to one of its atoms is too low, by up to about half where that atom is much the lighter. Reactants and products are each at their lowest found, and apart, from runs that aren't among those timed here. Atoms count as bonded within 1.22 times the sum of their covalent radii plus 0.1 Å, and hollows of different stacking aren't told apart.", "search": "The learned potential PET-MAD began 18 scans and 40 guesses with the bonds half made, and refined the lowest, which it also tried at 24 other places. Another learned potential climbed from 32 copies of the lowest tops. DFT tried 3 of the lowest paths, and a lower one may exist. Moves between sites and conformers are taken to be faster than the step. One calculator jumped between all these structures, which is the likely cause of any warning on its trajectory's energy.", "known_errors": ["Against 15 barriers of small molecules on Ru, Rh, Ir and NiAl, derived from measurements (three are those of functionals that match molecular beams, one of them RPBE), the mean absolute error was 0.41 eV (46% of the mean size) in rev-vdW-DF2, 0.50 (55%) in r²SCAN+rVV10, 0.35 (39%) in optB88-vdW and 0.16 (18%) in RPBE. On average rev-vdW-DF2 put the 7 from the gas 0.56 eV (77%) too low, the 5 splittings on the surface 0.29 eV (31%) too low and the 3 recombinations 0.28 eV (22%) too high. In rev-vdW-DF2, 29 differences between them of over 0.2 eV (0.87 on average) were 58% off, and 86% had the right sign. So rev-vdW-DF2 missed our pass mark (0.2 eV and 25%, with differences under 50% off and 85% right in sign). RPBE met it. Trends between faces are barely tested. No measured case had a halogen, a precursor or a large ligand, or was on Mo or a silicide.", "A random 162 steps were searched again on PET-MAD alone, about three times as hard and from another seed. In rev-vdW-DF2 its top was over 0.1 eV lower (about 14% of a typical barrier) in 24, and that much higher in 11. Only 10 of the lower ones were converged saddles that lead to the products, and those were at most 0.5 eV lower.", "As a test of the program alone, VASP made r²SCAN+rVV10 single points on the same structures for 1099 steps of smaller fragments without spin. Its barriers differed from our DFT code's by a mean 0.004 eV (0.6% of their mean size), and by at most 0.03."], "outcome": "The top is a saddle that was converged on DFT's forces, with a negative curvature along its mode. DFT relaxations from its two sides gave the structures before and after it. Those could stop at 0.05 eV/Å, so either may be a shelf and no true minimum.", "top_above_the_reactants_eV": {"rev-vdW-DF2": 0.52, "r²SCAN+rVV10": 0.6, "optB88-vdW": 0.53, "RPBE": 0.59, "range": "0.08 eV, 14% of their mean size (0.08 eV without RPBE)"}, "reaction_energy_eV": {"rev-vdW-DF2": -1.36, "r²SCAN+rVV10": -1.51, "optB88-vdW": -1.37, "RPBE": -1.45, "range": "0.15 eV, 11% of their mean size (0.15 eV without RPBE)", "signs": "agree"}, "rates": {"about": "By transition-state theory, at kT/h over the highest in free energy of the top and the two sides, with no tunnelling, diffusion or count of equivalent paths. Where two fragments meet, a constant is per site, and is to be multiplied by both coverages. The adsorbate's atoms vibrate harmonically on a rigid slab, with imaginary modes and those under 50 cm⁻¹ raised to that, which understates the entropy of what is loosely bound.", "°C": [200, 300, 400], "forward": {"rev-vdW-DF2_zero_point_change_to_the_top_eV": -0.18, "rev-vdW-DF2_prefactor_over_the_top_at_300_°C_per_s": "4.5e+12", "log10_rate_constant_per_s": {"rev-vdW-DF2": [8.9, 9.6, 10.1], "r²SCAN+rVV10": [8.1, 8.9, 9.5], "optB88-vdW": [8.8, 9.6, 10.1], "RPBE": [8.2, 9.0, 9.6], "range": [0.8, 0.7, 0.6], "range_without_RPBE": [0.8, 0.7, 0.6]}}, "backward": {"rev-vdW-DF2_zero_point_change_to_the_top_eV": -0.06, "rev-vdW-DF2_prefactor_over_the_top_at_300_°C_per_s": "1.9e+12", "log10_rate_constant_per_s": {"rev-vdW-DF2": [-7.2, -3.8, -1.4], "r²SCAN+rVV10": [-9.6, -5.8, -3.1], "optB88-vdW": [-7.3, -3.9, -1.5], "RPBE": [-8.8, -5.1, -2.5], "range": [2.4, 2.0, 1.7], "range_without_RPBE": [2.4, 2.0, 1.7]}}}, "in_rev-vdW-DF2": {"apart": {"COH*": "C to 1 Co and 1 Si", "CO*": "C to 1 Co", "H*": "H to 1 Co and 1 Si"}, "along_the_path": {"before": {"eV_against_the_top_on_the_structures_mesh": -0.53, "parting_O2–H3_Å": 0.98, "bonded": "C to 1 Co and 1 Si"}, "top": {"eV_against_the_top_on_the_structures_mesh": 0.0, "parting_O2–H3_Å": 1.27, "bonded": "C to 1 Co and 1 Si; H to 1 Si"}, "after": {"eV_against_the_top_on_the_structures_mesh": -1.61, "parting_O2–H3_Å": 2.89, "bonded": "C to 1 Co; H to 1 Si"}}, "at_the_top": {"bonds_to_the_slab_Å": {"C1–Co(s)": [1.82], "C1–Si(s)": [1.91], "H3–Si(s)": [1.82]}, "own_bonds_Å": {"C1–O2": 1.25}, "bader_charge_e": -0.79, "bader_charges_e": {"C1": 0.05, "O2": -1.02, "H3": 0.18}, "work_function_eV": {"clean": 5.15, "with_it": 5.14}, "d_band_centre_of_the_bonded_atoms_when_clean_eV": -1.26, "largest_move_of_a_slab_atom_Å": 0.25, "wavenumbers_cm-1": "1475i 120 291 405 447 534 716 1294 1540", "structure_Å": "C1 0.00 0.00 1.10; O2 0.63 -0.33 2.12; H3 1.35 -1.30 1.75; Co(s) -0.30 -0.74 -0.54; Si(s) -0.34 1.63 0.17; Si(s) 1.68 -1.93 0.07"}}, "run_times": ["a search for a fragment's poses with the learned potential PET-MAD (111 atoms): 220 s on 16 vCPUs (AMD EPYC).", "a search for a step's saddles with the learned potential PET-MAD (111 atoms): 1,378 s on 16 vCPUs (AMD EPYC).", "rev-vdW-DF2 search for a saddle and its ends in our DFT code, with the learned potential PET-MAD choosing the steps, 2 runs (111 atoms): 675 to 1,301 s each on 16 vCPUs (AMD EPYC).", "rev-vdW-DF2 relaxation of a slab in our DFT code (108 atoms): 32 s on 16 vCPUs (AMD EPYC).", "rev-vdW-DF2 single point on a slab in our DFT code, with a search for lower electronic states, 3 runs (108 to 111 atoms): 19 to 409 s each on 16 vCPUs (AMD EPYC).", "r²SCAN+rVV10 single point on a slab in our DFT code, with a search for lower electronic states, 2 runs (108 to 111 atoms): 115 to 272 s each on 16 vCPUs (AMD EPYC).", "optB88-vdW single point on a slab in our DFT code, with a search for lower electronic states, 2 runs (108 to 111 atoms): 45 to 91 s each on 16 vCPUs (AMD EPYC).", "RPBE single point on a slab in our DFT code, with a search for lower electronic states, 2 runs (108 to 111 atoms): 34 to 56 s each on 16 vCPUs (AMD EPYC).", "searches for saddles and their ends with a learned potential, and not DFT (111 atoms): 10 s on one shared H100.", "rev-vdW-DF2 force constants of an adsorbate by finite differences in our DFT code (111 atoms): 451 s on 16 vCPUs (AMD EPYC)."]}